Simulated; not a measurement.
{"formula": "Nb2V4Co3C3", "space_group": "C2/c", "property": "magnetic ground state among collinear orders", "method": {"name": "r²SCAN", "program": "dft", "known_error": "On metals of V to Ni other than oxides and halides in our tests, it told rightly whether a magnet has a net moment or is an antiferromagnet in 82 of 96, made strong magnets' net moments 14% too large on average, and gave moments to 13 of 22 that have no magnetic order. Its competing phases and elements may have used any of our builds. Put on one zero, their energies agreed within 0.13 meV per atom in nine of ten, but about one magnetic run in fifty ended in another state."}, "notes": ["The moments are spins alone, and a site's is that within a sphere whose radius is about 0.4 of its atom's shortest bond.", "A label such as V1 counts that element's sites, in the structure's order.", "Moments that are too large can reverse the polarisation's sign, as they do in iron.", "r²SCAN puts the magnetic metals Cr, Fe and Co too low in energy beside many of their compounds, so one that has been made can seem unstable, most of all where that element is among its competing phases.", "In our tests r²SCAN made most magnetic metals' net moments too large, a few by over half. A weak moment can be several times too large, and even a large one may not be real."], "caution": "Some of these results are doubtful; see the notes after them.", "values": {"magnetic_order": "ferrimagnetic", "kind_of_order_is_decided_in_this_method": true, "net_moment_μB_per_formula_unit": 2.11, "magnetisation_T": 0.18, "site_moments_μB": {"V1": 0.08, "Co1": -1.56, "Co2": 1.76}, "spin_polarisation_at_fermi_level_percent": -3, "list_of_orders": [{"order": "the ground state's order (spins opposed in none of the Co2–Co2 pairs at 2.53 Å, all of the Co1–Co2 pairs at 2.53 Å and none of the Co1–Co1 pairs at 6.44 Å)", "energy_meV_per_magnetic_atom": -10.5}, {"order": "spins opposed in all of the Co2–Co2 pairs at 2.53 Å, half of the Co1–Co2 pairs at 2.53 Å and all of the Co1–Co1 pairs at 6.44 Å", "energy_meV_per_magnetic_atom": -7.5}, {"order": "spins opposed in none of the Co2–Co2 pairs at 2.53 Å, half of the Co1–Co2 pairs at 2.53 Å and all of the Co1–Co1 pairs at 6.44 Å", "energy_meV_per_magnetic_atom": -6.2}, {"order": "parallel spins", "energy_meV_per_magnetic_atom": 0}]}, "structure": {"cell": {"a": 8.843, "b": 5.022, "c": 12.751, "beta": 103.57}, "sites": [["Nb", "8f", 0.0422, 0.0818, 0.8812], ["V", "8f", 0.1107, 0.4098, 0.0855], ["V", "8f", 0.2236, 0.4184, 0.4144], ["Co", "4e", 0, 0.4194, 0.25], ["Co", "8f", 0.2492, 0.1618, 0.2505], ["C", "4c", 0.25, 0.25, 0], ["C", "8f", 0.0836, 0.2496, 0.5005]], "relaxed_in": "r²SCAN", "starting_structure": "a calculated one from the Open Quantum Materials Database"}, "ground_state": {"method": "r²SCAN", "program": "dft", "energy_above_hull_meV_per_atom": 46}, "notes_on_the_results": {"notes": ["By their coarse meshes of k-points, the list's energies can be several meV off.", "The polarisation is averaged over about 0.1 eV, and is negative since it favours the minority spin.", "Spins are parallel out to 2.51 Å, and opposed in all of the Co1–Co2 pairs at 2.53 Å and in all at 2.55 Å.", "This is the lowest state found from 20 collinear starts. The list's distances and energies, per Co, are from rougher runs with fewer k-points, on the structure relaxed from parallel spins. With the two compared states relaxed and with the full k-points, this state lies 17.3 meV per Co below parallel spins. The list leaves out further states, from −5.7 up."]}}